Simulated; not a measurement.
{"formula": "YSc2ZrN4", "space_group": "R3m", "property": "electric field gradients and quadrupole couplings", "method": {"name": "r²SCAN", "program": "dft", "known_error": "In our tests on 74 crystals, 83 quadrupole couplings of various elements lay typically 10% from the measured ones, and within 25% four times in five, though small ones can be far off."}, "notes": ["The gradients are for atoms at rest. Vzz is the tensor's principal value of largest size. A coupling is the size of eQVzz/h, for the isotope's tabulated quadrupole moment Q (Stone, IAEA, INDC(NDS)-0833, 2021). A site's number counts its element's sites in the structure's order."], "structure": {"cell": {"a": 3.259, "c": 32.075}, "sites": [["Y", "3a", 0, 0, 0], ["Sc", "3a", 0, 0, 0.2489], ["Sc", "3a", 0, 0, 0.5029], ["Zr", "3a", 0, 0, 0.754], ["N", "3a", 0, 0, 0.1276], ["N", "3a", 0, 0, 0.3809], ["N", "3a", 0, 0, 0.6221], ["N", "3a", 0, 0, 0.8749]], "relaxed_in": "r²SCAN", "starting_structure": "a calculated one, made by putting other elements into a structure from the Materials Project or the Crystallography Open Database and relaxing it with the learned potential PET-OMat"}, "values": {"sites": {"Y": {"Vzz_1e21_V_per_m2": -3.88, "asymmetry": 0.0}, "Sc1": {"Vzz_1e21_V_per_m2": 0.37, "asymmetry": 0.0, "Vzz_axis": "along c", "isotope": "45Sc", "quadrupole_coupling_size_MHz": 1.96, "highest_NQR_line_MHz": 0.419}, "Sc2": {"Vzz_1e21_V_per_m2": 0.59, "asymmetry": 0.0, "Vzz_axis": "along c", "isotope": "45Sc", "quadrupole_coupling_size_MHz": 3.12, "highest_NQR_line_MHz": 0.668}, "Zr": {"Vzz_1e21_V_per_m2": 0.22, "asymmetry": 0.0, "isotope": "91Zr", "quadrupole_coupling_size_MHz": 0.95, "highest_NQR_line_MHz": 0.285}, "N1": {"Vzz_1e21_V_per_m2": -0.33, "asymmetry": 0.0, "isotope": "14N", "quadrupole_coupling_size_MHz": 0.164, "highest_NQR_line_MHz": 0.123}, "N2": {"Vzz_1e21_V_per_m2": -0.07, "asymmetry": 0.0, "isotope": "14N", "quadrupole_coupling_size_MHz": 0.034, "highest_NQR_line_MHz": 0.026}, "N3": {"Vzz_1e21_V_per_m2": 0.35, "asymmetry": 0.0, "isotope": "14N", "quadrupole_coupling_size_MHz": 0.174, "highest_NQR_line_MHz": 0.131}, "N4": {"Vzz_1e21_V_per_m2": -0.1, "asymmetry": 0.0, "isotope": "14N", "quadrupole_coupling_size_MHz": 0.049, "highest_NQR_line_MHz": 0.037}}}, "ground_state": {"method": "r²SCAN", "program": "dft", "energy_above_hull_meV_per_atom": 38, "magnetic_order": "none"}, "notes_on_the_results": {"notes": ["At Y, Zr, N1, N2, N3 and N4, a coarser mesh of k-points may change the gradient by up to a quarter, or by 0.04 × 10²¹ V/m² where it is small."]}, "run_times": {"this_property": ["r²SCAN single point with electric field gradients (8 atoms, 4,563 k-points): 23 s on 16 vCPUs (AMD EPYC).", "r²SCAN single point with electric field gradients (8 atoms, 2,000 k-points): 18 s on 4 vCPUs (AMD EPYC).", "Together these used 7.3 vCPU-minutes."]}}